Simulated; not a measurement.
{"formula": "Ba8AsP3Br4", "space_group": "R-3m", "property": "Bader charges", "method": {"name": "r²SCAN+rVV10, with Bader's analysis of the density", "program": "our DFT code", "known_error": "In our tests on over 100 crystals, our DFT code's and VASP's mean charges of an element differed by 0.01 e in the median, and by about 0.3 e at most, in perchlorates, where our DFT code's match a calculation with all the electrons."}, "notes": ["A Bader charge is not an oxidation state: in a salt it's usually smaller, and in an alloy it also counts how the atoms share the space.", "Our own script averages the atoms' charges, and gives any maximum of the density on a bond between two like atoms of a non-metal or metalloid to those atoms.", "The remaining notes are on the crystal's structure and ground state.", "The gap in r²SCAN+rVV10 is typically 20 to 30% too narrow, by our tests."], "structure": {"cell": {"a": 9.394, "c": 23.334}, "sites": [["Ba", "6c", 0, 0, 0.2615], ["Ba", "18h", 0.165, 0.835, 0.5944], ["As", "3a", 0, 0, 0], ["P", "9e", 0.5, 0, 0], ["Br", "3b", 0, 0, 0.5], ["Br", "9d", 0.5, 0, 0.5]], "relaxed_in": "r²SCAN+rVV10", "starting_structure": "a calculated one from the Alexandria database"}, "values": {"mean_charges_e": {"Ba": 1.37, "As": -1.86, "P": -1.9, "Br": -0.85}, "mean_basin_volumes_Å3": {"Ba": 30.0, "As": 46.3, "P": 43.9, "Br": 44.1}}, "ground_state": {"method": "r²SCAN+rVV10", "program": "our DFT code", "energy_above_hull_meV_per_atom": 1, "magnetic_order": "none"}, "run_times": {"this_property": ["Our DFT code, r²SCAN+rVV10 single point with Bader charges (16 atoms, 4×4×4 k-mesh): 23 s on 4 vCPUs (AMD EPYC)."]}}